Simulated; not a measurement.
{"formula": "TiTa6C3S6", "space_group": "C2/m", "property": "magnetic moments under pressure", "method": {"name": "r²SCAN, from cells of slightly less and more volume with the shape and atoms relaxed, at 0 K", "program": "dft", "known_error": "In our tests of r²SCAN on three strongly magnetic metals, the net moment's fall with pressure was within 12% of the measured one in two of them, but three times too small in YFe₂, and in 29 crystals whose d ln m/d ln V was 1 or more, another meta-GGA found no magnetic order in half, and typically differed by a factor of two in the rest."}, "notes": ["The values leave out spin–orbit coupling.", "The remaining notes are on the crystal's structure and ground state.", "r²SCAN can give a metal moments that are too large, or that the real one lacks, and can choose the wrong order."], "caution": "The crystal's structure or ground state is in some doubt; see the notes after the results.", "structure": {"cell": {"a": 5.739, "b": 9.934, "c": 8.924, "beta": 102.4}, "sites": [["Ti", "2a", 0, 0, 0], ["Ta", "4i", 0.1237, 0, 0.3729], ["Ta", "8j", 0.1234, 0.3336, 0.3696], ["C", "2d", 0, 0.5, 0.5], ["C", "4h", 0, 0.1684, 0.5], ["S", "4i", 0.2737, 0, 0.8202], ["S", "8j", 0.2269, 0.1667, 0.1809]], "relaxed_in": "r²SCAN", "starting_structure": "a calculated one from the Materials Project"}, "values": {"log_moment_slope_with_log_volume": 1.92, "hydrostatic_bulk_modulus_GPa": 119}, "ground_state": {"method": "r²SCAN", "program": "dft", "energy_above_hull_meV_per_atom": 17, "magnetic_order": "ferromagnetic", "kind_of_order_is_decided_in_this_method": false}, "notes_on_the_results": {"notes": ["With 2% less and more volume (steps of 0.02 in ln V), and the shape and atoms relaxed, in the same magnetic order, the pressure changes by +2.50 and −2.26 GPa, which is a bulk modulus of 119 GPa. Each 1% of volume changes a by 0.25%, b by 0.25% and c by 0.49%, and the angles too.", "The integral of the spin density's size, which is 0.11 μB per atom, changes by −4.67% when squeezed and by +3.02% when stretched, so d ln m/d ln V is 1.92. The net moment changes by −0.065 and +0.031 μB per formula unit.", "The remaining notes are on the crystal's structure and ground state.", "The magnetic order is undecided, since the lowest states are too close to rank with confidence."]}, "run_times": {"this_property": ["r²SCAN relaxation in a fixed cell, 7 runs (16 atoms, 375 k-points, spin-polarised): from 35 s (3 steps) to 3.4 min (5 steps) on 16 vCPUs, summing to 11 min."]}}